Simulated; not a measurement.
{"formula": "C14H16N4O3", "space_group": "P-1", "property": "Bader charges", "method": {"name": "r²SCAN+rVV10, with Bader's analysis of the density", "program": "our DFT code", "known_error": "In our tests on over 100 crystals, our DFT code's and VASP's mean charges of an element differed by 0.01 e in the median, and by about 0.3 e at most, in perchlorates, where our DFT code's match a calculation with all the electrons."}, "notes": ["Sites are numbered by element in the order of the structure's list, and are given only where an element's atoms differ by 0.05 e or more.", "A Bader charge is not an oxidation state: in a salt it's usually smaller, and in an alloy it also counts how the atoms share the space.", "Our own script averages the atoms' charges, and gives any maximum of the density on a bond between two like atoms of a non-metal or metalloid to those atoms.", "The remaining notes are on the crystal's structure and ground state.", "In a crystal of molecules, the gap in r²SCAN+rVV10 was typically 35 to 45% narrower than by G₀W₀ in our tests."], "values": {"mean_charges_e": {"C": 0.53, "H": 0.09, "O": -1.23, "N": -1.28}, "charges_of_unlike_sites_e": {"C1": -0.02, "C2": 1.67, "C3": 0.0, "C4": 0.47, "C5": 0.91, "C6": 0.32, "C7": 1.06, "C8": -0.02, "C9": 0.65, "C10": 1.62, "C11": 0.34, "C12": 0.01, "C13": 0.33, "C14": 0.02, "H1": 0.04, "H2": 0.04, "H3": 0.03, "H4": 0.18, "H5": 0.64, "H6": 0.06, "H7": 0.04, "H8": 0.03, "H9": 0.08, "H10": 0.09, "H11": 0.06, "H12": 0.03, "H13": 0.06, "H14": 0.03, "H15": 0.05, "H16": 0.0, "N1": -1.33, "N2": -1.28, "N3": -1.25, "N4": -1.27}, "mean_basin_volumes_Å3": {"C": 7.8, "H": 6.0, "O": 16.8, "N": 13.1}}, "structure": {"cell": {"a": 6.795, "b": 9.956, "c": 10.382, "alpha": 104.43, "beta": 113.84, "gamma": 88.8}, "sites": [["C", "2i", 0.0024, 0.1569, 0.1861], ["C", "2i", 0.1151, 0.7292, 0.2132], ["C", "2i", 0.1602, 0.629, 0.303], ["C", "2i", 0.1597, 0.4904, 0.2394], ["C", "2i", 0.2103, 0.6758, 0.4566], ["C", "2i", 0.2116, 0.2458, 0.2373], ["C", "2i", 0.2461, 0.427, 0.4599], ["C", "2i", 0.2511, 0.5681, 0.5313], ["C", "2i", 0.3052, 0.5954, 0.6816], ["C", "2i", 0.3304, 0.3655, 0.6708], ["C", "2i", 0.358, 0.1184, 0.6726], ["C", "2i", 0.4089, 0.1519, 0.9211], ["C", "2i", 0.4286, 0.2965, 0.8999], ["C", "2i", 0.4649, 0.0568, 0.8025], ["H", "2i", 0.0337, 0.8486, 0.7219], ["H", "2i", 0.0188, 0.0512, 0.1315], ["H", "2i", 0.129, 0.8017, 0.8919], ["H", "2i", 0.1221, 0.454, 0.1238], ["H", "2i", 0.1671, 0.8627, 0.3922], ["H", "2i", 0.2456, 0.2509, 0.1446], ["H", "2i", 0.1893, 0.0765, 0.6074], ["H", "2i", 0.2432, 0.1248, 0.9029], ["H", "2i", 0.3464, 0.2052, 0.3136], ["H", "2i", 0.3157, 0.7025, 0.7435], ["H", "2i", 0.3237, 0.3685, 0.9322], ["H", "2i", 0.3602, 0.9365, 0.1639], ["H", "2i", 0.4058, 0.6542, 0.041], ["H", "2i", 0.4052, 0.9483, 0.7743], ["H", "2i", 0.4404, 0.1027, 0.5997], ["H", "2i", 0.4841, 0.8541, 0.9695], ["O", "2i", 0.0684, 0.6964, 0.0821], ["O", "2i", 0.1285, 0.8615, 0.2858], ["O", "2i", 0.2186, 0.8023, 0.5214], ["N", "2i", 0.2031, 0.3914, 0.3127], ["N", "2i", 0.2833, 0.3262, 0.5267], ["N", "2i", 0.346, 0.4993, 0.7527], ["N", "2i", 0.3675, 0.2671, 0.7419]], "relaxed_in": "r²SCAN+rVV10", "starting_structure": "a measured one from the Crystallography Open Database"}, "ground_state": {"method": "r²SCAN+rVV10", "program": "our DFT code", "energy_above_hull_meV_per_atom": 162, "magnetic_order": "none"}, "notes_on_the_results": {"notes": ["The remaining notes are on the crystal's structure and ground state.", "Its volume ends 8% smaller than in the measured structure from which it began. The calculation leaves out thermal and zero-point expansion."]}, "run_times": {"this_property": ["Our DFT code, r²SCAN+rVV10 single point with Bader charges (74 atoms, 72 k-points): 61 s on 16 vCPUs (Intel Xeon)."]}}